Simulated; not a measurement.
{"what": "The passage of one Li atom through graphene with a six-atom hole (one ring) whose 6 rim atoms each carry one H.", "series": ["Metals through graphene with a six-atom hole (one ring) whose 6 rim atoms each carry one H (the metal changes)", "Li through openings in graphene (the opening changes)", "Li through sheets with a six-atom hole (one ring) whose 6 rim atoms each carry one H (the sheet changes)"], "method": "Plane-wave PAW DFT in our DFT code, with a smooth cutoff about 510 eV, Gaussian smearing of 0.05 eV, a dipole correction and a search for lower electronic states at each minimum and top. Structures, and every value that names no other method, are from r²SCAN+rVV10 on a shifted 2×2 k-mesh, at its own lattice constant. The values of HSE06+rVV10, rev-vdW-DF2, RPBE are single points at those structures, and not their own minima or saddles. HSE06's rVV10 has our DFT code's own fitted damping. RPBE has no dispersion. Each value under energies includes the change that r²SCAN+rVV10 gave on a shifted 4×4 k-mesh. The periodic cell is neutral, with one guest, and the sheet free-standing, with no substrate, metal film or field. Energies are static, with no zero-point or thermal terms, and with collinear spin and no spin–orbit coupling.", "search": "The learned potential PET-MAD-S 1.6 proposed the structures: it dropped the atom on up to ten spots of each face (or of one, where they're alike) and put it at 16 random places in the sheet, all within 3.4 Å of the defect's middle, and relaxed 13 ways through, of which 1 had its minima relaxed in DFT. The minima and tops given here were then relaxed in r²SCAN+rVV10, with every atom free and the cell fixed, the tops by a climbing elastic band. The atom was also dropped into the widest channel in r²SCAN+rVV10 itself. The path is the lowest over all those hops, which may be joined through copies by symmetry. Hops that looked far lower than the highest weren't climbed. No path was tried on which the atom stays behind in place of one of the sheet's, so a lower route may exist.", "lab_check": "The barriers are unchecked, as we found no measured one for a metal's passage through a known opening. Against related measurements, mostly on supported sheets or bulk crystals, r²SCAN+rVV10 missed two of our marks. Taking a top under the free atom's energy plus 0.3 eV as passable, it gave 4 of 5 reported outcomes (3 of them inferred with DFT's help), but not the only one that was blocked, Au at bilayer silica. For K on graphene it gave a binding 46% (0.46 eV) stronger, and a height just over 7% lower, than those on graphite, against marks of 25% and 7%. It met our marks on 6 bond lengths in graphene's holes (1.2% off on average; 4 are EXAFS fits of N-doped carbon powders) and on adatoms' sites and magnetism (5 of 6 right, but not Co's site).", "known_errors": "The search can miss a lower path or minimum. A second one, with other random starts and twice the effort, moved 5 of 58 random cases' barriers by over 0.1 eV: one down by 0.4 eV (53%), and four up by 8 to 14%. Another learned potential led DFT to a barrier over 0.1 eV lower in 2 of 27 (by 4 to 5%), and to such a deeper minimum in 1 of 28 (by 7% of its binding). Cells about twice as large moved 10 barriers by 0.05 eV on average (1.5% of their mean, but 45% of the smallest), and their binding energies by up to 7%, though the cases that depend most on the k-mesh weren't among them. In 4 cases VASP, on the same structures, differed by up to 0.02 eV in the barrier (at most 8%) and up to 0.13 eV in the binding energy (29% of that one).", "definitions": "A minimum counts if the guest has pulled none of the sheet's atoms from its place and lies within 4.2 Å of the defect's axis, or else only where no other was found. A landing is the lowest such one that an atom dropped from that side relaxed into, which can lie within the sheet, or at which the proposed paths stopped at over 0.5 Å from the middle on that side, if the way from there has the same top. A barrier is the path's top over that landing, so it leaves out the energy to get away again afterwards. The binding energy is the free atom's and the empty sheet's, less that of the deepest minimum that counts, which needn't lie on the path. A height is over the sheet's middle plane, as that lies about the atom. The solid metal is bcc Li.", "empty_sheet": {"cell": "C66H6", "unstrained_lattice_constant_A": 2.455, "faces_are_alike": true, "widest_straight_channel_radius_to_the_nuclei_A": 1.82, "buckling_A": 0.02, "cell_moment_muB": {"r²SCAN+rVV10": 0.0, "HSE06+rVV10": 0.0, "rev-vdW-DF2": 0.0, "RPBE": 0.0}, "work_function_of_the_upper_face_eV": 4.26, "about": "This is the lowest form that was found from starts near the plain cut. One whose atoms have hopped to other sites could be lower.", "largest_move_as_the_opening_relaxed_A": 0.13}, "free_atom_moment_muB": {"r²SCAN+rVV10": 1.0, "HSE06+rVV10": 1.0, "rev-vdW-DF2": 1.0, "RPBE": 1.0}, "energies": {"barrier_from_above_eV": {"r²SCAN+rVV10": 1.21, "HSE06+rVV10": 1.29, "rev-vdW-DF2": 1.11, "RPBE": 1.04}, "binding_energy_eV": {"r²SCAN+rVV10": 1.22, "HSE06+rVV10": 1.11, "rev-vdW-DF2": 1.18, "RPBE": 0.92}, "top_over_the_free_atom_eV": {"r²SCAN+rVV10": -0.01, "HSE06+rVV10": 0.18, "rev-vdW-DF2": -0.07, "RPBE": 0.12}, "deepest_minimum_over_the_solid_metal_eV": {"r²SCAN+rVV10": 0.4}, "top_over_the_solid_metal_eV": {"r²SCAN+rVV10": 1.61}, "deepest_minimum_over_an_adatom_on_the_perfect_sheet_eV": {"r²SCAN+rVV10": 0.16, "HSE06+rVV10": 0.21, "rev-vdW-DF2": 0.13, "RPBE": 0.11}, "top_over_an_adatom_on_the_perfect_sheet_eV": {"r²SCAN+rVV10": 1.37, "HSE06+rVV10": 1.5, "rev-vdW-DF2": 1.24, "RPBE": 1.15}}, "agreement": {"barrier_from_above": "The 4 functionals span 0.25 eV (21% of r²SCAN+rVV10's value), and agree on the sign.", "binding_energy": "The 4 functionals span 0.30 eV (25% of r²SCAN+rVV10's value), and agree on the sign.", "top_over_the_free_atom": "The 4 functionals span 0.25 eV, and differ in sign."}, "rates": {"about": "log₁₀ of the passages a second of an atom at the upper landing, by Arrhenius's law with an assumed, and not calculated, attempt frequency of 10¹³ per second. It leaves out getting away on the far side, and the atom's leaving by easier ways.", "at_100_C": {"r²SCAN+rVV10": -3.3, "HSE06+rVV10": -4.4, "rev-vdW-DF2": -2.0, "RPBE": -1.0, "spread_in_decades": 3.4}, "at_400_C": {"r²SCAN+rVV10": 3.9, "HSE06+rVV10": 3.3, "rev-vdW-DF2": 4.7, "RPBE": 5.2, "spread_in_decades": 1.9}}, "landing_from_above": {"height_A": 1.65, "nearest_neighbours_A": {"C": [2.14, 2.15, 2.22, 2.22]}, "guest_hirshfeld_moment_muB": 0.0, "guest_bader_charge_e": 0.91, "largest_move_of_a_sheet_atom_A": 0.42, "cell_moment_muB": {"r²SCAN+rVV10": 0.0, "HSE06+rVV10": 0.0, "rev-vdW-DF2": 0.0, "RPBE": 0.0}, "about_the_moments": "On the finer k-mesh r²SCAN+rVV10 gives the cell 0.43 μB, so these moments, and the splitting of any levels, come partly from the coarser one.", "work_function_of_the_upper_face_eV": 3.14}, "top_of_the_path": {"height_A": -0.0, "nearest_neighbours_A": {"H": [1.74, 1.74], "C": [2.25, 2.25]}, "guest_hirshfeld_moment_muB": 0.0, "guest_bader_charge_e": 0.91, "largest_move_of_a_sheet_atom_A": 1.1, "cell_moment_muB": {"r²SCAN+rVV10": 0.0, "HSE06+rVV10": 1.0, "rev-vdW-DF2": 0.0, "RPBE": 0.0}, "about_the_moments": "On the finer k-mesh r²SCAN+rVV10 gives the cell 0.63 μB, so these moments, and the splitting of any levels, come partly from the coarser one.", "work_function_of_the_upper_face_eV": 3.63, "energy_of_bending_the_sheet_alone_eV": 0.86}, "lower_minimum_away_from_the_opening": {"under_the_deepest_that_counts_eV": 0.06, "height_A": 1.73, "from_the_axis_A": 4.26, "nearest_neighbours_A": {"C": [2.18, 2.23, 2.23, 2.25, 2.25, 2.25]}}, "path": {"about": "From above to below, in r²SCAN+rVV10, without the finer mesh. Energies count from the landing from above, and the images' include the smearing's entropy.", "steps": [{"minimum_eV": 0.0, "height_A": 1.65, "nearest_neighbours_A": {"C": [2.14, 2.15, 2.22, 2.22]}}, {"hop": "climbed", "top_eV": 1.23, "images_height_A": [1.65, 1.48, 0.95, -0.0, -1.13, -1.56, -1.83, -1.85, -1.65], "images_eV": [0.07, 0.13, 0.79, 1.23, 0.56, 0.09, 0.11, 0.12, 0.0], "images_cell_moment_muB": [0, 0, 0, 0, 0, 0, 0, 0, 0]}, {"minimum_eV": 0.0, "height_A": -1.65, "nearest_neighbours_A": {"C": [2.14, 2.15, 2.22, 2.22]}}], "crosses_this_far_from_the_axis_A": 0.8}, "structures": {"about": "Cartesian positions in Å, from r²SCAN+rVV10, of the guest and of 24 of the sheet's atoms about its way.", "cell": [[14.728, 0.0, 0.0], [-7.364, 12.755, 0.0], [0.0, 0.0, 14.0]], "empty": ["C -1.22 3.55 0.00", "C 0.00 2.89 -0.01", "C 2.47 -2.83 0.00", "C 2.51 -1.45 0.00", "C 2.51 1.45 -0.01", "C 3.69 0.72 0.00", "C 1.22 3.55 -0.01", "C 2.47 2.83 -0.01", "C 3.69 -0.72 0.00", "C -3.69 0.72 0.00", "C -2.47 -2.83 0.01", "C -1.22 -3.55 0.01", "C -3.69 -0.72 0.00", "C -2.51 -1.45 0.01", "C -2.50 1.45 0.00", "C -2.47 2.83 0.00", "C 0.00 -2.89 0.01", "C 1.22 -3.55 0.00", "H -1.57 -0.91 0.01", "H -1.57 0.91 0.00", "H 0.00 1.82 -0.01", "H 1.57 0.91 -0.01", "H 1.57 -0.91 0.00", "H 0.00 -1.82 0.01"], "landing_from_above": ["Li 1.30 2.27 1.50", "C -1.23 3.55 -0.09", "C 0.00 2.88 -0.20", "C 2.47 -2.83 0.07", "C 2.51 -1.45 0.04", "C 2.50 1.44 -0.18", "C 3.69 0.71 -0.06", "C 1.23 3.56 -0.21", "C 2.47 2.84 -0.20", "C 3.69 -0.72 -0.01", "C -3.68 0.72 0.04", "C -2.47 -2.83 0.09", "C -1.22 -3.55 0.10", "C -3.69 -0.72 0.07", "C -2.50 -1.45 0.10", "C -2.51 1.45 -0.01", "C -2.47 2.83 -0.04", "C 0.00 -2.89 0.11", "C 1.22 -3.55 0.09", "H -1.57 -0.91 0.12", "H -1.57 0.91 -0.01", "H -0.02 1.83 -0.43", "H 1.59 0.90 -0.41", "H 1.57 -0.91 0.04", "H 0.00 -1.82 0.13"], "top_of_the_path": ["Li 0.41 0.71 0.00", "C -1.22 3.55 -0.28", "C 0.02 2.89 -0.36", "C 2.47 -2.84 0.30", "C 2.52 -1.46 0.40", "C 2.49 1.46 0.37", "C 3.69 0.72 0.28", "C 1.23 3.56 -0.08", "C 2.46 2.85 0.09", "C 3.70 -0.72 0.34", "C -3.69 0.72 -0.30", "C -2.47 -2.84 -0.06", "C -1.22 -3.56 0.05", "C -3.69 -0.73 -0.22", "C -2.51 -1.46 -0.19", "C -2.53 1.45 -0.40", "C -2.47 2.84 -0.34", "C -0.01 -2.91 0.18", "C 1.21 -3.56 0.21", "H -1.57 -0.93 -0.29", "H -1.60 0.90 -0.51", "H 0.07 2.05 -1.06", "H 1.74 1.08 1.06", "H 1.58 -0.93 0.52", "H -0.02 -1.83 0.27"]}, "run_times": ["relaxation with r²SCAN+rVV10 in our DFT code (2 atoms): 4 s on 8 vCPUs (AMD EPYC).", "starting structures, relaxed by the learned potential PET-MAD-S 1.6 (72 atoms): 65 s on 4 vCPUs (AMD EPYC).", "r²SCAN+rVV10 relaxations in our DFT code, with searches for lower electronic states, 8 runs (72 to 73 atoms): 57 to 827 s each on 16 vCPUs (AMD EPYC, Intel Xeon).", "a search for resting places and paths, by the learned potential PET-MAD-S 1.6 (73 atoms): 947 s on 8 vCPUs (AMD EPYC).", "r²SCAN+rVV10 climbing elastic band in our DFT code, with a search for lower electronic states at its top (73 atoms): 578 s on 16 vCPUs (AMD EPYC).", "single points in our DFT code, with searches for lower electronic states, by r²SCAN+rVV10, rev-vdW-DF2, RPBE, 4 runs (1 to 73 atoms): 37 to 576 s each on 16 vCPUs (AMD EPYC).", "HSE06+rVV10 single point in our DFT code, started from r²SCAN+rVV10's, with searches for lower electronic states, 3 runs (72 to 73 atoms): 26 to 59 s each on one H200.", "single points in our DFT code, with searches for lower electronic states, by r²SCAN+rVV10 (72 atoms): 117 s on 16 vCPUs (AMD EPYC).", "HSE06+rVV10 single point in our DFT code, started from r²SCAN+rVV10's, with searches for lower electronic states (1 atoms): 12 s on one H100.", "r²SCAN+rVV10 relaxation of the solid metal in our DFT code (1 atoms): 8 s on 8 vCPUs (AMD EPYC)."]}